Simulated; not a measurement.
{"formula": "PtVTe4", "space_group": "P2/m", "property": "relaxed structure and formation energy", "method": {"name": "r²SCAN+rVV10", "program": "dft", "known_error": "On layered crystals in our tests, it missed measured formation enthalpies by 0.08 eV per atom and volumes by 1.9% on average. Its competing phases and elements may have used any of our builds. Put on one zero, their energies agreed within 0.13 meV per atom in nine of ten, but about one magnetic run in fifty ended in another state."}, "notes": ["A learned potential took the relaxation's first steps, and DFT finished it. No distortion of lower symmetry was looked for, except any that an order of spins or orbitals brings, so the crystal may be unstable against one.", "The values with spin–orbit coupling rest on a further run, with no atom moved and the spins started along c. All the others leave it out.", "The hull is built from a list of measured and predicted phases of these elements, in the same method. Most of those were relaxed by a learned potential and then loosely by DFT, which in a few left the potential's cell as it was.", "In our tests the cohesive energies of 22 transition metals missed by 0.4 eV per atom on average, and a compound carries its elements' errors in proportion.", "The states at the Fermi level are averaged over about 0.1 eV.", "A label such as Te1 counts that element's sites, in the structure's order.", "The formation energy is relative to fcc Pt, bcc V and trigonal Te.", "Our list of phases has no other structure of this formula, so none was compared.", "r²SCAN+rVV10 can give a metal moments that are too large, or that the real one lacks, and can choose the wrong order."], "values": {"formation_energy_eV_per_atom": -0.402, "energy_above_hull_meV_per_atom": 84, "cohesive_energy_eV_per_atom": 3.91, "band_gap_eV": 0.0, "states_at_fermi_level_per_eV_per_atom": 0.4, "unenhanced_sommerfeld_coefficient_mJ_per_K2_per_mol_of_atoms": 0.93, "density_g_per_cm3": 8.08, "volume_Å3_per_atom": 25.91, "magnetic_order": "antiferromagnetic", "kind_of_order_is_decided_in_this_method": true, "net_moment_μB_per_formula_unit": 0.0, "formation_energy_with_spin_orbit_eV_per_atom": -0.395, "band_gap_with_spin_orbit_eV": 0.0, "states_at_fermi_level_with_spin_orbit_per_eV_per_atom": 0.42, "dimensions_of_bonding": 2, "is_polar": false, "nearest_neighbours_Å": {"Pt–Te": 2.68, "V–Te": 2.73}, "neighbours": {"Pt": "6 Te (4 at 2.68 and 2 at 2.72 Å) [PtTe₆ octahedron, angles 86 to 94°]", "V": "6 Te (2 at 2.73 and 4 at 2.74 Å) [VTe₆ octahedron, angles 85 to 95°]", "Te1": "1 Pt at 2.72 Å and 2 V at 2.74 Å", "Te2": "2 Pt at 2.68 Å and 1 V at 2.73 Å"}, "shortest_distances_of_other_pairs_Å": {"Pt–Pt": 3.87, "V–V": 3.87, "Pt–V": 3.99}, "lowest_mixture_of_other_formulas": [{"formula": "PtTe2", "space_group": "P-3m1", "share_of_atoms": 0.5, "formation_energy_eV_per_atom": -0.427, "structure_is_from": "the Materials Project"}, {"formula": "VTe2", "space_group": "Pa-3", "share_of_atoms": 0.5, "formation_energy_eV_per_atom": -0.547, "structure_is_by_analogy": true}], "energy_above_that_mixture_meV_per_atom": 84}, "structure": {"cell": {"a": 5.763, "b": 3.868, "c": 6.973, "beta": 90.75}, "sites": [["Pt", "1a", 0, 0, 0], ["V", "1f", 0, 0.5, 0.5], ["Te", "2m", 0.2628, 0, 0.3272], ["Te", "2n", 0.249, 0.5, 0.8355]], "relaxed_in": "r²SCAN+rVV10", "before_relaxation": {"source": "a calculated one from the Alexandria database", "space_group": "P2/m", "cell": {"a": 5.941, "b": 3.915, "c": 6.894, "beta": 90.55}, "sites": [["Pt", "1a", 0, 0, 0], ["V", "1f", 0, 0.5, 0.5], ["Te", "2m", 0.2593, 0, 0.3337], ["Te", "2n", 0.2461, 0.5, 0.8344]]}}, "notes_on_the_results": {"notes": ["Through its 6 Te, Pt shares edges with 2 Pt and 4 V. Through its 6 Te, V shares edges with 4 Pt and 2 V.", "The strongest bonds, judged by their lengths, form layers, and the shortest contact between those is Te–Te at 3.61 Å."]}, "run_times": {"relaxation_and_ground_state": ["The learned potential PET-OMat, first guess at the structure, which DFT may not use (6 atoms): 11 s on 4 vCPUs (AMD EPYC).", "r²SCAN+rVV10 single point, 2 runs (6 atoms): 11 s (280 k-points, light settings) and 12 s (60 k-points, spin-polarised) on 4 vCPUs (AMD EPYC).", "r²SCAN+rVV10 single point, 12 runs (spin-polarised, light settings): from 8 s (6 atoms, 280 k-points) to 17 s (12 atoms, 144 k-points) on 16 vCPUs (AMD EPYC), summing to 2.4 min.", "r²SCAN+rVV10 relaxation, 5 runs (spin-polarised): from 21 s (6 atoms, 240 k-points, 8 steps) to 56 s (12 atoms, 294 k-points, 5 steps) on 16 vCPUs (AMD EPYC), summing to 3.0 min.", "r²SCAN+rVV10 single point with band energies (12 atoms, 294 k-points, bands at 214 k-points, spin-polarised): 47 s on 16 vCPUs (AMD EPYC).", "r²SCAN+rVV10 single point with density of states (12 atoms, 72 k-points, 576-point k-mesh for the density of states, spin-polarised): 33 s on 16 vCPUs (AMD EPYC).", "r²SCAN+rVV10+SOC single point with density of states (12 atoms, 72 k-points, 576-point k-mesh for the density of states): 94 s on 16 vCPUs (AMD EPYC).", "Together these used 2.3 vCPU-hours."]}}